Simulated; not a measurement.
{"formula": "Ca3YB24", "space_group": "Cmmm", "property": "electric field gradients and quadrupole couplings", "method": {"name": "r²SCAN", "program": "dft", "known_error": "In our tests on 74 crystals, 83 quadrupole couplings of various elements lay typically 10% from the measured ones, and within 25% four times in five, though small ones can be far off."}, "notes": ["The gradients are for atoms at rest. Vzz is the tensor's principal value of largest size. A coupling is the size of eQVzz/h, for the isotope's tabulated quadrupole moment Q (Stone, IAEA, INDC(NDS)-0833, 2021). A site's number counts its element's sites in the structure's order."], "caution": "Some of these results are doubtful; see the notes after them.", "values": {"sites": {"Ca1": {"Vzz_1e21_V_per_m2": -0.11, "asymmetry": 0.33, "isotope": "43Ca", "quadrupole_coupling_size_MHz": 0.106, "highest_NQR_line_MHz": 0.023}, "Ca2": {"Vzz_1e21_V_per_m2": 0.02}, "Y": {"Vzz_1e21_V_per_m2": null}, "B1": {"Vzz_1e21_V_per_m2": -1.23, "asymmetry": 0.01, "Vzz_axis": "along a (towards a neighbouring B)", "isotope": "11B", "quadrupole_coupling_size_MHz": 1.21, "highest_NQR_line_MHz": 0.603}, "B2": {"Vzz_1e21_V_per_m2": -1.24, "asymmetry": 0.13, "Vzz_axis": "along a (towards a neighbouring B)", "isotope": "11B", "quadrupole_coupling_size_MHz": 1.22, "highest_NQR_line_MHz": 0.609}, "B3": {"Vzz_1e21_V_per_m2": -1.24, "asymmetry": 0.07, "Vzz_axis": "along a (towards a neighbouring B)", "isotope": "11B", "quadrupole_coupling_size_MHz": 1.21, "highest_NQR_line_MHz": 0.607}, "B4": {"Vzz_1e21_V_per_m2": -1.23, "asymmetry": 0.05, "Vzz_axis": "towards a neighbouring B", "isotope": "11B", "quadrupole_coupling_size_MHz": 1.21, "highest_NQR_line_MHz": 0.606}, "B5": {"Vzz_1e21_V_per_m2": -1.23, "asymmetry": 0.07, "Vzz_axis": "towards a neighbouring B", "isotope": "11B", "quadrupole_coupling_size_MHz": 1.21, "highest_NQR_line_MHz": 0.606}}}, "structure": {"cell": {"a": 8.241, "b": 11.648, "c": 5.831}, "sites": [["Ca", "2a", 0, 0, 0], ["Ca", "4j", 0, 0.2489, 0.5], ["Y", "2b", 0.5, 0, 0], ["B", "4h", 0.1009, 0, 0.5], ["B", "4h", 0.3999, 0, 0.5], ["B", "8p", 0.1005, 0.2493, 0], ["B", "16r", 0.2494, 0.3247, 0.1496], ["B", "16r", 0.2492, 0.4251, 0.3507]], "relaxed_in": "r²SCAN", "starting_structure": "a guess, made by putting other elements into another crystal's structure, and relaxing or resizing it with learned potentials"}, "ground_state": {"method": "r²SCAN", "program": "dft", "energy_above_hull_meV_per_atom": 0, "magnetic_order": "none"}, "notes_on_the_results": {"notes": ["In 10²¹ V/m², Vzz comes out as −0.14 (asymmetry 0.69) at Y. That isn't given as a value, since it changes much with the k-points.", "By Löwdin's projections, B2's p orbital along the axis of Vzz holds 0.94 electrons, and the two across it 0.79 each on average; B3's p orbital along the axis of Vzz holds 0.94 electrons, and the two across it 0.79 each on average; B5's p orbital along the axis of Vzz holds 0.94 electrons, and the two across it 0.79 each on average. These counts move charge from anions to cations, so they compare only between sites with like neighbours, and to about 0.03 electron. In our tests an imbalance of under 0.2 electron followed the gradient poorly.", "At Ca1 and Ca2, a coarser mesh of k-points may change the gradient by up to a quarter, or by 0.04 × 10²¹ V/m² where it is small.", "At Ca2 the asymmetry comes out as 0.83, and 43Ca's coupling and highest NQR line as 0.024 and 0.005 MHz. Only Vzz is given as a value, and it shows only that the gradient is near zero, since in a metal so small a one may be mostly the k-mesh's noise.", "Where the asymmetry is near 1, Vzz's sign and axis say little."]}, "run_times": {"this_property": ["r²SCAN single point with electric field gradients, 2 runs (28 atoms): 8 s (192 k-points) and 12 s (420 k-points) on 16 vCPUs (AMD EPYC).", "r²SCAN single point (28 atoms, 288 k-points): 14 s on 16 vCPUs (AMD EPYC).", "Together these used 9.1 vCPU-minutes."]}}